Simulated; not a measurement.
{"formula": "La4Rh3Au", "space_group": "Pmm2", "property": "orbital make-up of the electronic states", "method": {"name": "r²SCAN, with Löwdin's projections of the states", "program": "our DFT code", "known_error": "In our tests on 61 crystals, our DFT code and VASP agreed within 0.05 eV on a centre and 1 point on a share nine times in ten, but another choice of orbitals often changes a share by 10 to 60% of itself, and typically moves a centre by 0.1 eV, or by 0.3 for an early metal's d and 0.7 for a metal's p."}, "notes": ["Our DFT code projects the states on free atoms' orbitals, made orthogonal by Löwdin's method, and our own script averages over energy, so counts and shares are approximate.", "A shell's centre is the mean energy of the middle 80% of its filled states, over all its element's atoms, and its marks are the means around their 10% and 90% points. Its count includes its share of the bonds, so a formally empty shell has one too.", "Energies are from the Fermi level, and states are counted down to −12 eV, or −17 for La 5d. A shell may have gaps between its marks, so its centre is a mean and needn't be a level. Weight in a distant band can pull a mark far out, and the centre too.", "Densities of states are of both spins, and are converged to about 5%, except beside narrow peaks and in dips. Those at the Fermi level are averaged over about 0.1 eV, so beside a steep edge they take in its tail.", "The rest of the states lies in shells that aren't named, such as most elements' outer s, or in no orbital, as between the atoms. Most metals' empty p shells aren't projected on, so their neighbours' counts and shares take in part of that weight.", "The d shell of La is wide enough to take in part of the neighbours' states, so its weight in the filled states and at the Fermi level can be too high.", "The f shell of La is empty in the free atom, so its count is mixed in from other states, and its weight in the filled states and at the Fermi level depends much on the projection.", "These states are calculated without spin–orbit coupling, which would split Au 5d."], "values": {"filled_shells": {"La 5d": {"electrons_per_atom": 2.1, "centre_eV": -2.18, "lower_mark_eV": -4.5, "upper_mark_eV": -0.4}, "La 4f": {"electrons_per_atom": 0.2, "centre_eV": -1.89, "lower_mark_eV": -3.8, "upper_mark_eV": -0.5}, "Rh 4d": {"electrons_per_atom": 8.4, "centre_eV": -2.2, "lower_mark_eV": -3.1, "upper_mark_eV": -1.4}, "Au 5d": {"electrons_per_atom": 9.5, "centre_eV": -5.3, "lower_mark_eV": -5.5, "upper_mark_eV": -4.6}}, "states_at_the_fermi_level_per_eV_per_atom": 0.58, "mean_states_per_eV_per_atom_in_ranges_from_the_fermi_level": {"−1.5 to 0 eV": 0.66, "−0.3 to 0 eV": 0.55, "0 to 0.3 eV": 0.64, "0 to 1.5 eV": 0.82}, "shares_at_the_fermi_level_percent": {"La 5d": 58, "Rh 4d": 12, "La 4f": 5, "Au 5d": 1, "the rest": 23}, "states_at_the_fermi_level_per_eV_per_atom_of_its_element": {"La 5d": 0.68, "La 4f": 0.062, "Rh 4d": 0.19, "Au 5d": 0.047}}, "structure": {"cell": {"a": 3.997, "b": 4.561, "c": 10.78}, "sites": [["La", "1a", 0, 0, 0], ["La", "1b", 0, 0.5, 0.2957], ["La", "1c", 0.5, 0, 0.5027], ["La", "1d", 0.5, 0.5, 0.7686], ["Rh", "1a", 0, 0, 0.7444], ["Rh", "1b", 0, 0.5, 0.5523], ["Rh", "1c", 0.5, 0, 0.2388], ["Au", "1d", 0.5, 0.5, 0.066]], "relaxed_in": "r²SCAN", "starting_structure": "a calculated one from the Alexandria database"}, "ground_state": {"method": "r²SCAN", "program": "our DFT code", "energy_above_hull_meV_per_atom": 30, "magnetic_order": "none"}, "notes_on_the_results": {"notes": ["Within 1.5 eV of the Fermi level the density of states, per eV and atom and averaged over about 0.1 eV, is highest (1.71) at the lower end of that range. Within 1.5 eV of the Fermi level it is lowest (0.27) at −0.50 eV."]}, "run_times": {"this_property": ["Our DFT code, r²SCAN single point with density of states (8 atoms, 288 k-points, 1,530-point k-mesh for the density of states): 51 s on 16 vCPUs (AMD EPYC)."]}}